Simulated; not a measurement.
{"material": "amorphous SiO₂/largely crystalline HfO₂ with an oxide layer of Ag, at 10.9×10¹⁴ cations/cm²", "family": "thinner and thicker dipole layers between amorphous silica and largely crystalline hafnia", "design": {"dopant": "Ag", "codopant": null, "share": 50, "cations": 12}, "added_cations_1e14_per_cm2": {"Ag": 10.88}, "method": "Learned potentials made this structure. NEP89 quenched the two films, and PET-MAD relaxed them, and then, with every mass set to 25 u, melted the middle of the stack at 5000 K, held it at 3200 K for 4.5 ps, cooled it to 1400 K in 9 ps and then to 100 K, and relaxed it. r²SCAN at 500 eV (PAW, Γ point, dipole correction) then relaxed it for up to 12 steps, towards 0.12 eV/Å. Atoms tagged 0 stayed where the potentials put them, and those tagged 2 moved as one body. The undoped stacks' and crystalline oxides' values were calculated beforehand in the DFT code, with the same PAW files. A threshold shift is the vacuum step of a blank, which is the same stack with a layer of HfO₂, less this stack's. The blank's layer has as many cations as this one. What HSE06 adds to the blank is taken from a blank with eight. No cell was tested for whether bonds still join the silica to the hafnia.", "check_against_measurements": "At this dose the method failed its check. With La, Al and Y, mean shifts from the blank were 0.37 V off, where predicting no shift gives 0.29, though the three came out in the measured order. From the stack with no layer, which wasn't the check's zero, they were 0.20 V off. The measured values were interpolated or scaled from other doses, and the other elements and quantities are unchecked at this one. No measured shift was compared for Ag.", "limits": "There is no silicon channel, gate metal or fixed charge, and the layer was put at the interface by hand. The potentials have no explicit long-range electrostatics. PET-MAD's energies favour large dipoles more than r²SCAN's do, so it probably exaggerates differences between layers. The slab's free faces can set its gap. The melt's height is fixed by an assumed volume for each oxide, which the added thickness mostly repeats.", "note": "This is one small glass. Its step scatters from glass to glass by 0.6 to 1.2 V, depending on the layer, so only the mean of many is a prediction. A state's shares are as the DFT code divides it among the atoms, and another division would give other shares.", "zero_of_the_shifts": "The blank only adds HfO₂ to HfO₂, which should shift nothing, yet its vacuum step lies 0.41 ± 0.05 V from that of the stack with no layer, for an unknown cause. So the zero of these shifts is unsure by about that much, and those from the blank were mostly more negative than the measured ones.", "threshold_shift_of_all_cells_V": {"mean": -1.134, "standard_error": 0.082, "cells": 111, "mean_from_the_stack_with_no_layer": -0.73}, "r2SCAN": {"vacuum_step_hafnia_less_silica_eV": -0.906, "slab_gap_eV": 0.538, "highest_filled_state_shares": {"O": 0.48, "Si": 0.01, "Hf": 0.03, "Ag": 0.49}, "lowest_empty_state_shares": {"O": 0.35, "Si": 0.01, "Hf": 0.01, "Ag": 0.62}, "threshold_shift_V": -0.562, "largest_force_left_eV_per_angstrom": 0.095, "dopants": {"Ag": {"effective_coordination_number": 2.51, "oxygen_bond_angstrom": 2.237, "share_of_its_oxygens_on_Si": 0.45, "share_of_its_oxygens_on_Hf": 0.7}}, "Si_O_Si_bridges": 44, "oxygens_on_one_Si": 8, "O_O_bonds": 0}, "structure_from_the_learned_potentials": {"cell_angstrom": [10.5, 10.5, 30.0], "elements": "O O Si O O O O O O O Si O O O Si Si O O Si Si O O Si Si O O Si O Si Si O Si Si Si Si Si O Si Si O Si O Si O O O O O Si O O O O O O Si O O O O O O O Si O O Si O O O O O O Hf Hf Hf O O O Hf O O O O O Hf O O O Hf Hf Hf O O O Hf O O O O O Hf O O O O O O O Hf O O O O Hf O Hf O O Hf Hf O O O Hf O O O O O Hf O Hf Hf Hf Hf O Hf O O O Hf O Hf Ag Ag O Ag Ag O Ag Ag Ag O O Ag O Ag O Ag Ag Ag", "tags": "101000101101001011110110100000111000111111111010111100001000001000010111221122212111221111121222212112122121221211111212211122222221111211122221111111111111111111", "positions_angstrom": [[8.695, 8.936, 10.279], [10.096, 2.97, 6.34], [1.609, 9.665, 11.544], [10.276, 7.886, 8.463], [8.275, 9.634, 7.819], [0.673, 5.413, 7.581], [8.281, 4.51, 10.69], [6.567, 9.819, 5.674], [1.14, 6.43, 10.054], [8.618, 0.146, 12.373], [7.968, 6.648, 6.688], [6.614, 5.958, 13.41], [10.433, 0.871, 7.884], [6.603, 4.826, 8.681], [6.656, 7.155, 12.313], [10.237, 1.318, 6.329], [2.516, 0.389, 12.184], [7.305, 2.326, 12.451], [6.348, 2.318, 11.121], [2.188, 5.453, 10.846], [8.426, 7.992, 5.833], [3.123, 2.71, 11.324], [3.732, 1.511, 12.207], [3.906, 7.888, 8.239], [3.623, 6.2, 11.171], [9.047, 0.356, 5.705], [1.273, 0.52, 8.715], [5.052, 3.951, 6.859], [8.095, 9.594, 6.207], [8.754, 8.41, 8.771], [5.773, 3.87, 11.003], [3.977, 7.776, 11.244], [2.987, 2.882, 9.737], [2.573, 0.771, 6.175], [4.541, 2.48, 7.31], [5.128, 10.182, 6.34], [2.608, 8.431, 11.816], [8.862, 1.757, 12.506], [9.022, 9.186, 11.851], [8.028, 8.071, 12.557], [6.779, 4.974, 10.286], [5.268, 8.047, 12.209], [2.761, 2.115, 16.817], [2.59, 4.426, 9.62], [1.506, 4.926, 12.187], [2.347, 10.496, 7.611], [4.08, 2.12, 13.654], [4.578, 6.407, 8.09], [8.802, 3.111, 10.03], [9.647, 2.256, 11.116], [6.63, 6.476, 10.821], [7.404, 2.197, 9.849], [7.896, 7.128, 8.258], [5.435, 1.147, 7.022], [3.135, 2.264, 6.514], [9.962, 4.317, 7.302], [5.167, 1.216, 11.388], [4.354, 2.448, 8.916], [2.32, 7.533, 8.0], [6.473, 6.124, 6.331], [8.878, 5.3, 6.578], [1.109, 0.936, 5.494], [4.184, 8.404, 9.752], [0.96, 6.769, 8.475], [9.624, 3.639, 8.749], [4.681, 8.892, 7.225], [5.628, 5.337, 7.482], [1.775, 1.962, 9.232], [3.78, 10.468, 5.416], [0.156, 9.144, 12.145], [3.749, 0.801, 16.832], [1.239, 10.023, 9.986], [5.744, 5.688, 22.574], [6.999, 2.186, 24.155], [6.405, 9.056, 16.958], [8.541, 3.853, 19.11], [8.467, 5.69, 22.76], [5.745, 2.187, 22.573], [5.707, 0.438, 24.53], [3.294, 7.577, 19.144], [5.705, 7.443, 24.529], [2.31, 6.86, 17.589], [1.904, 4.449, 19.763], [4.5, 5.779, 18.969], [0.452, 3.939, 24.522], [9.583, 7.439, 23.048], [7.945, 7.701, 17.054], [5.491, 8.078, 15.553], [7.374, 2.097, 18.954], [6.065, 2.19, 20.512], [8.711, 0.506, 19.382], [7.001, 9.185, 24.155], [9.896, 5.885, 18.753], [3.219, 2.19, 22.769], [5.748, 9.184, 22.572], [9.582, 3.939, 23.047], [0.453, 0.438, 24.522], [7.101, 7.503, 20.586], [8.469, 9.188, 22.761], [4.566, 3.958, 20.896], [7.335, 9.401, 18.862], [4.331, 7.442, 23.06], [9.78, 7.448, 20.884], [8.149, 7.437, 24.578], [2.894, 3.939, 24.582], [4.582, 7.561, 20.875], [5.706, 3.941, 24.53], [4.812, 9.135, 18.572], [8.146, 3.939, 24.574], [1.744, 9.188, 24.155], [9.717, 4.134, 20.856], [0.452, 7.439, 24.522], [2.286, 9.558, 19.4], [2.26, 1.948, 18.434], [5.986, 5.711, 20.433], [7.076, 3.937, 20.658], [0.5, 5.652, 20.421], [0.495, 5.683, 22.566], [1.798, 7.289, 20.423], [1.745, 5.686, 24.154], [7.001, 5.689, 24.155], [9.836, 9.183, 18.89], [4.567, 0.342, 20.796], [8.557, 3.978, 17.034], [9.582, 0.44, 23.049], [3.217, 9.191, 22.769], [2.893, 0.439, 24.584], [3.218, 5.69, 22.768], [0.492, 2.187, 22.567], [8.148, 0.437, 24.577], [4.333, 0.44, 23.061], [9.955, 0.249, 20.945], [0.58, 9.053, 20.431], [3.647, 0.458, 18.863], [6.01, 9.235, 20.481], [4.334, 3.941, 23.058], [1.612, 2.124, 15.714], [3.606, 3.944, 19.007], [7.191, 0.434, 20.845], [0.494, 9.184, 22.567], [8.465, 2.188, 22.761], [1.746, 2.188, 24.154], [2.891, 7.439, 24.583], [8.486, 7.428, 19.043], [9.922, 6.071, 16.385], [8.881, 4.322, 14.454], [6.919, 0.195, 16.128], [5.304, 4.091, 13.596], [3.714, 7.342, 16.161], [7.361, 5.669, 18.93], [1.464, 3.304, 13.778], [7.36, 6.599, 15.281], [10.4, 3.049, 16.531], [3.483, 3.6, 16.942], [4.733, 2.216, 19.019], [0.538, 5.981, 13.854], [9.798, 2.12, 18.846], [1.92, 5.105, 16.123], [9.595, 2.32, 13.788], [7.677, 2.148, 16.388], [1.032, 2.192, 20.383], [5.438, 1.084, 14.909]]}, "structure_after_r2SCAN": {"cell_angstrom": [10.5, 10.5, 30.0], "elements": "O O Si O O O O O O O Si O O O Si Si O O Si Si O O Si Si O O Si O Si Si O Si Si Si Si Si O Si Si O Si O Si O O O O O Si O O O O O O Si O O O O O O O Si O O Si O O O O O O Hf Hf Hf O O O Hf O O O O O Hf O O O Hf Hf Hf O O O Hf O O O O O Hf O O O O O O O Hf O O O O Hf O Hf O O Hf Hf O O O Hf O O O O O Hf O Hf Hf Hf Hf O Hf O O O Hf O Hf Ag Ag O Ag Ag O Ag Ag Ag O O Ag O Ag O Ag Ag Ag", "tags": "101000101101001011110110100000111000111111111010111100001000001000010111221122212111221111121222212112122121221211111212211122222221111211122221111111111111111111", "positions_angstrom": [[8.694, 8.952, 10.274], [10.096, 2.97, 6.34], [1.606, 9.655, 11.529], [10.276, 7.886, 8.463], [8.275, 9.634, 7.819], [0.673, 5.413, 7.581], [8.272, 4.491, 10.695], [6.567, 9.819, 5.674], [1.142, 6.434, 10.052], [8.638, 0.137, 12.399], [7.968, 6.648, 6.688], [6.658, 5.933, 13.357], [10.433, 0.871, 7.884], [6.603, 4.826, 8.681], [6.654, 7.159, 12.279], [10.237, 1.318, 6.329], [2.515, 0.38, 12.154], [7.284, 2.289, 12.399], [6.324, 2.31, 11.076], [2.195, 5.444, 10.803], [8.426, 7.992, 5.833], [3.115, 2.72, 11.31], [3.725, 1.504, 12.17], [3.906, 7.888, 8.239], [3.616, 6.184, 11.169], [9.047, 0.356, 5.705], [1.273, 0.52, 8.715], [5.052, 3.951, 6.859], [8.095, 9.594, 6.207], [8.754, 8.41, 8.771], [5.76, 3.87, 11.0], [3.965, 7.762, 11.234], [2.984, 2.882, 9.722], [2.573, 0.771, 6.175], [4.541, 2.48, 7.31], [5.128, 10.182, 6.34], [2.599, 8.416, 11.809], [8.848, 1.753, 12.487], [9.025, 9.188, 11.843], [8.026, 8.065, 12.533], [6.773, 4.965, 10.283], [5.256, 8.022, 12.198], [2.873, 2.24, 16.527], [2.6, 4.428, 9.581], [1.469, 4.901, 12.114], [2.347, 10.496, 7.611], [4.08, 2.113, 13.608], [4.578, 6.407, 8.09], [8.785, 3.097, 10.009], [9.621, 2.225, 11.085], [6.631, 6.475, 10.796], [7.378, 2.206, 9.802], [7.896, 7.128, 8.258], [5.435, 1.147, 7.022], [3.135, 2.264, 6.514], [9.962, 4.317, 7.302], [5.145, 1.205, 11.333], [4.354, 2.448, 8.916], [2.32, 7.533, 8.0], [6.473, 6.124, 6.331], [8.878, 5.3, 6.578], [1.109, 0.936, 5.494], [4.183, 8.401, 9.753], [0.96, 6.769, 8.475], [9.624, 3.639, 8.749], [4.681, 8.892, 7.225], [5.628, 5.337, 7.482], [1.77, 1.962, 9.232], [3.78, 10.468, 5.416], [0.158, 9.124, 12.137], [3.822, 0.907, 16.525], [1.232, 10.011, 9.976], [5.897, 5.835, 22.256], [7.152, 2.333, 23.838], [6.572, 9.216, 16.688], [8.68, 4.004, 18.839], [8.62, 5.837, 22.443], [5.898, 2.334, 22.255], [5.86, 0.584, 24.212], [3.45, 7.736, 18.819], [5.858, 7.59, 24.212], [2.497, 7.097, 17.192], [2.046, 4.638, 19.357], [4.639, 5.928, 18.626], [0.605, 4.086, 24.204], [9.736, 7.586, 22.73], [8.119, 7.852, 16.763], [5.737, 8.276, 15.19], [7.528, 2.258, 18.651], [6.206, 2.334, 20.197], [8.875, 0.658, 19.042], [7.154, 9.332, 23.838], [10.043, 6.025, 18.455], [3.372, 2.336, 22.452], [5.9, 9.33, 22.254], [9.734, 4.085, 22.73], [0.606, 0.585, 24.205], [7.245, 7.645, 20.302], [8.622, 9.334, 22.444], [4.701, 4.106, 20.559], [7.506, 9.514, 18.575], [4.484, 7.588, 22.742], [9.929, 7.596, 20.569], [8.301, 7.584, 24.26], [3.046, 4.086, 24.264], [4.721, 7.704, 20.539], [5.858, 4.088, 24.213], [4.97, 9.304, 18.256], [8.299, 4.085, 24.256], [1.897, 9.334, 23.837], [9.882, 4.258, 20.531], [0.604, 7.585, 24.205], [2.446, 9.705, 19.114], [2.406, 2.107, 18.147], [6.117, 5.86, 20.118], [7.215, 4.09, 20.356], [0.655, 5.793, 20.111], [0.648, 5.83, 22.248], [1.934, 7.429, 20.054], [1.898, 5.833, 23.836], [7.153, 5.836, 23.837], [10.003, 9.321, 18.572], [4.722, 0.496, 20.485], [8.685, 4.178, 16.736], [9.735, 0.586, 22.732], [3.37, 9.338, 22.452], [3.046, 0.586, 24.267], [3.37, 5.837, 22.45], [0.645, 2.333, 22.25], [8.301, 0.584, 24.259], [4.486, 0.586, 22.743], [10.1, 0.408, 20.609], [0.731, 9.205, 20.117], [3.783, 0.604, 18.572], [6.168, 9.388, 20.183], [4.486, 4.088, 22.74], [1.658, 2.218, 15.479], [3.762, 4.089, 18.676], [7.344, 0.582, 20.513], [0.647, 9.331, 22.25], [8.618, 2.335, 22.443], [1.899, 2.335, 23.836], [3.044, 7.586, 24.265], [8.641, 7.573, 18.788], [9.955, 6.133, 16.147], [8.691, 4.44, 14.128], [7.135, 0.363, 15.947], [5.28, 4.089, 13.624], [3.955, 7.555, 15.812], [7.498, 5.824, 18.626], [1.554, 3.49, 13.735], [7.467, 6.742, 15.11], [10.498, 3.248, 16.226], [3.602, 3.722, 16.595], [4.892, 2.353, 18.682], [0.402, 6.086, 13.616], [9.942, 2.272, 18.457], [2.038, 5.322, 15.923], [9.554, 2.395, 13.747], [7.705, 2.401, 16.059], [1.223, 2.327, 20.082], [5.599, 1.144, 14.718]]}, "run_times": ["melt and quench of 2 cells with the learned potential PET-MAD, 64 runs (162 atoms): 2,714 to 6,648 s each on 4 vCPUs (AMD EPYC, Intel Xeon).", "r²SCAN relaxation, 126 runs (162 atoms): 126 to 1,139 s each on 16 vCPUs (AMD EPYC, Intel Xeon).", "HSE06 single point, 3 runs (162 atoms): 479 to 527 s each on 16 vCPUs (AMD EPYC)."]}